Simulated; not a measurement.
{"series": "A film of polar (Pca2₁) HfO₂, at the polar bulk's lattice, between Ag(111) electrodes", "what_changes": "the film's orientation", "about": "These values are gathered from the members' own records, and the series may have further members that aren't given here. A pair of members is compared in the methods that have both. The methods disagree on it if two put it in opposite orders, each by more than any stated margin, and it's otherwise too close to tell if one is within that margin. Signs are counted likewise. A percentage is null where the mean size is within the margin. Agreement between methods doesn't show that they're right.", "quantities": [{"quantity": "the electron barrier at the top electrode, with the polarisation pointing towards it, with HSE06's band edges, in eV", "methods_and_checks": ["Each is a shorted, periodic stack at 0 K, relaxed in r²SCAN+rVV10 in VASP from one domain, with interfaces that the learned potential PET-MAD proposed. The other methods are single points on that structure. The electrodes are strained onto the film, by amounts and in cells that can differ between members. An alloy is one ordered arrangement. A stack with an electrode of pure Fe, Co or Ni has collinear spin, and any other has no spin, even if it's magnetic. A barrier is the distance from the Fermi level to the film's band edge, extrapolated to its outermost cations along the straight line of the electrostatic potential at its middle's atoms, whose slope is the field. In a polar (001) fluorite that line is fitted with a tail from each face, which falls to 31% a plane, so its field is the one that the middle would have without the faces' distortions. The values with HSE06's edges are r²SCAN+rVV10's, moved by HSE06's shift of the edge in the film's bulk, so for one bulk their changes are r²SCAN+rVV10's own. These ideal interfaces miss our marks against measured ones, which are rough, oxidised and full of defects. Our 52 barriers with HSE06's edges are a mean of 0.6 eV (28%) off, counting three that we couldn't calculate as wholly wrong, and their changes between electrodes 0.47 eV (94%), with 71% of signs right. In GaN the Fermi level always came out too near the valence band, by up to 1.2 eV. In our own tests, HSE06 in the whole stack differed from its edges alone by a mean of 0.15 eV, and by up to 0.7 (25%). An electrode twice as thick moved two stacks' barriers by up to 0.07 eV (3%), and Quantum ESPRESSO matched VASP's PBEsol barriers to a mean of 0.01 eV (under 1%). Faces of nearly the same energy can have very different barriers, and the search can miss a lower one. Between HfO₂, Hf₀.₅Zr₀.₅O₂ and ZrO₂ on one electrode, beyond the usual shift between those films, 30% of the barriers differed by over 0.25 eV (14% of their mean), and the worst by 2.5 eV, which can reverse the change on switching. So such a difference may come from the face that was found, and not from the film or electrode."], "members": [{"member": "(001), 8 cation planes thick", "note": "Its cell has 79 Å², with an electrode strained by up to 4%.", "HSE06's edges on r²SCAN+rVV10's line-up": 2.89}, {"member": "(111), 6 cation planes thick", "note": "Its cell has 45 Å², with an electrode strained by up to 7%. It has doubts on a distorted electrode.", "HSE06's edges on r²SCAN+rVV10's line-up": 1.74}]}, {"quantity": "the electron barrier at the top electrode, with the polarisation pointing towards it, in eV", "methods_and_checks": ["Each is a shorted, periodic stack at 0 K, relaxed in r²SCAN+rVV10 in VASP from one domain, with interfaces that the learned potential PET-MAD proposed. The other methods are single points on that structure. The electrodes are strained onto the film, by amounts and in cells that can differ between members. An alloy is one ordered arrangement. A stack with an electrode of pure Fe, Co or Ni has collinear spin, and any other has no spin, even if it's magnetic. A barrier is the distance from the Fermi level to the film's band edge, extrapolated to its outermost cations along the straight line of the electrostatic potential at its middle's atoms, whose slope is the field. In a polar (001) fluorite that line is fitted with a tail from each face, which falls to 31% a plane, so its field is the one that the middle would have without the faces' distortions. These ideal interfaces miss our marks against measured ones, which are rough, oxidised and full of defects. Our 52 barriers with HSE06's edges are a mean of 0.6 eV (28%) off, counting three that we couldn't calculate as wholly wrong, and their changes between electrodes 0.47 eV (94%), with 71% of signs right. In GaN the Fermi level always came out too near the valence band, by up to 1.2 eV. In our own tests, HSE06 in the whole stack differed from its edges alone by a mean of 0.15 eV, and by up to 0.7 (25%). An electrode twice as thick moved two stacks' barriers by up to 0.07 eV (3%), and Quantum ESPRESSO matched VASP's PBEsol barriers to a mean of 0.01 eV (under 1%). Faces of nearly the same energy can have very different barriers, and the search can miss a lower one. Between HfO₂, Hf₀.₅Zr₀.₅O₂ and ZrO₂ on one electrode, beyond the usual shift between those films, 30% of the barriers differed by over 0.25 eV (14% of their mean), and the worst by 2.5 eV, which can reverse the change on switching. So such a difference may come from the face that was found, and not from the film or electrode."], "members": [{"member": "(001), 8 cation planes thick", "note": "Its cell has 79 Å², with an electrode strained by up to 4%.", "r²SCAN+rVV10": 2.46, "PBEsol": 2.19, "LDA": 2.09, "RPBE": 2.3, "TASK": 2.91}, {"member": "(111), 6 cation planes thick", "note": "Its cell has 45 Å², with an electrode strained by up to 7%. It has doubts on a distorted electrode.", "r²SCAN+rVV10": 1.32, "PBEsol": 1.13, "LDA": 1.05, "RPBE": 1.21, "TASK": 1.65}], "agreement": {"margin": 0.05, "all methods": {"on_each_member's_sign": {"agree": 2, "disagree": 0}, "on_each_pair's_order": {"agree": 1, "disagree": 0}}, "PBEsol against r²SCAN+rVV10": {"on_each_member's_sign": {"agree": 2, "disagree": 0}, "on_each_pair's_order": {"agree": 1, "disagree": 0}, "mean_difference": -0.23, "mean_absolute_difference_as_percent_of_the_mean_size": 12.2, "mean_absolute_difference_in_changes_between_members_as_percent_of_their_mean_size": 7.0}, "LDA against r²SCAN+rVV10": {"on_each_member's_sign": {"agree": 2, "disagree": 0}, "on_each_pair's_order": {"agree": 1, "disagree": 0}, "mean_difference": -0.32, "mean_absolute_difference_as_percent_of_the_mean_size": 16.9, "mean_absolute_difference_in_changes_between_members_as_percent_of_their_mean_size": 8.8}, "RPBE against r²SCAN+rVV10": {"on_each_member's_sign": {"agree": 2, "disagree": 0}, "on_each_pair's_order": {"agree": 1, "disagree": 0}, "mean_difference": -0.135, "mean_absolute_difference_as_percent_of_the_mean_size": 7.1, "mean_absolute_difference_in_changes_between_members_as_percent_of_their_mean_size": 4.4}, "TASK against r²SCAN+rVV10": {"on_each_member's_sign": {"agree": 2, "disagree": 0}, "on_each_pair's_order": {"agree": 1, "disagree": 0}, "mean_difference": 0.39, "mean_absolute_difference_as_percent_of_the_mean_size": 20.6, "mean_absolute_difference_in_changes_between_members_as_percent_of_their_mean_size": 10.5}}}, {"quantity": "the electron barrier at the top electrode, with the polarisation pointing away from it, with HSE06's band edges, in eV", "methods_and_checks": ["Each is a shorted, periodic stack at 0 K, relaxed in r²SCAN+rVV10 in VASP from one domain, with interfaces that the learned potential PET-MAD proposed. The other methods are single points on that structure. The electrodes are strained onto the film, by amounts and in cells that can differ between members. An alloy is one ordered arrangement. A stack with an electrode of pure Fe, Co or Ni has collinear spin, and any other has no spin, even if it's magnetic. A barrier is the distance from the Fermi level to the film's band edge, extrapolated to its outermost cations along the straight line of the electrostatic potential at its middle's atoms, whose slope is the field. In a polar (001) fluorite that line is fitted with a tail from each face, which falls to 31% a plane, so its field is the one that the middle would have without the faces' distortions. The values with HSE06's edges are r²SCAN+rVV10's, moved by HSE06's shift of the edge in the film's bulk, so for one bulk their changes are r²SCAN+rVV10's own. These ideal interfaces miss our marks against measured ones, which are rough, oxidised and full of defects. Our 52 barriers with HSE06's edges are a mean of 0.6 eV (28%) off, counting three that we couldn't calculate as wholly wrong, and their changes between electrodes 0.47 eV (94%), with 71% of signs right. In GaN the Fermi level always came out too near the valence band, by up to 1.2 eV. In our own tests, HSE06 in the whole stack differed from its edges alone by a mean of 0.15 eV, and by up to 0.7 (25%). An electrode twice as thick moved two stacks' barriers by up to 0.07 eV (3%), and Quantum ESPRESSO matched VASP's PBEsol barriers to a mean of 0.01 eV (under 1%). Faces of nearly the same energy can have very different barriers, and the search can miss a lower one. Between HfO₂, Hf₀.₅Zr₀.₅O₂ and ZrO₂ on one electrode, beyond the usual shift between those films, 30% of the barriers differed by over 0.25 eV (14% of their mean), and the worst by 2.5 eV, which can reverse the change on switching. So such a difference may come from the face that was found, and not from the film or electrode."], "members": [{"member": "(001), 8 cation planes thick", "note": "Its cell has 79 Å², with an electrode strained by up to 4%.", "HSE06's edges on r²SCAN+rVV10's line-up": 2.92}, {"member": "(111), 6 cation planes thick", "note": "Its cell has 45 Å², with an electrode strained by up to 7%. It has doubts on a distorted electrode.", "HSE06's edges on r²SCAN+rVV10's line-up": 2.32}]}, {"quantity": "the electron barrier at the top electrode, with the polarisation pointing away from it, in eV", "methods_and_checks": ["Each is a shorted, periodic stack at 0 K, relaxed in r²SCAN+rVV10 in VASP from one domain, with interfaces that the learned potential PET-MAD proposed. The other methods are single points on that structure. The electrodes are strained onto the film, by amounts and in cells that can differ between members. An alloy is one ordered arrangement. A stack with an electrode of pure Fe, Co or Ni has collinear spin, and any other has no spin, even if it's magnetic. A barrier is the distance from the Fermi level to the film's band edge, extrapolated to its outermost cations along the straight line of the electrostatic potential at its middle's atoms, whose slope is the field. In a polar (001) fluorite that line is fitted with a tail from each face, which falls to 31% a plane, so its field is the one that the middle would have without the faces' distortions. These ideal interfaces miss our marks against measured ones, which are rough, oxidised and full of defects. Our 52 barriers with HSE06's edges are a mean of 0.6 eV (28%) off, counting three that we couldn't calculate as wholly wrong, and their changes between electrodes 0.47 eV (94%), with 71% of signs right. In GaN the Fermi level always came out too near the valence band, by up to 1.2 eV. In our own tests, HSE06 in the whole stack differed from its edges alone by a mean of 0.15 eV, and by up to 0.7 (25%). An electrode twice as thick moved two stacks' barriers by up to 0.07 eV (3%), and Quantum ESPRESSO matched VASP's PBEsol barriers to a mean of 0.01 eV (under 1%). Faces of nearly the same energy can have very different barriers, and the search can miss a lower one. Between HfO₂, Hf₀.₅Zr₀.₅O₂ and ZrO₂ on one electrode, beyond the usual shift between those films, 30% of the barriers differed by over 0.25 eV (14% of their mean), and the worst by 2.5 eV, which can reverse the change on switching. So such a difference may come from the face that was found, and not from the film or electrode."], "members": [{"member": "(001), 8 cation planes thick", "note": "Its cell has 79 Å², with an electrode strained by up to 4%.", "r²SCAN+rVV10": 2.49, "PBEsol": 2.25, "LDA": 2.17, "RPBE": 2.34, "TASK": 2.95}, {"member": "(111), 6 cation planes thick", "note": "Its cell has 45 Å², with an electrode strained by up to 7%. It has doubts on a distorted electrode.", "r²SCAN+rVV10": 1.9, "PBEsol": 1.72, "LDA": 1.64, "RPBE": 1.79, "TASK": 2.28}], "agreement": {"margin": 0.05, "all methods": {"on_each_member's_sign": {"agree": 2, "disagree": 0}, "on_each_pair's_order": {"agree": 1, "disagree": 0}}, "PBEsol against r²SCAN+rVV10": {"on_each_member's_sign": {"agree": 2, "disagree": 0}, "on_each_pair's_order": {"agree": 1, "disagree": 0}, "mean_difference": -0.21, "mean_absolute_difference_as_percent_of_the_mean_size": 9.6, "mean_absolute_difference_in_changes_between_members_as_percent_of_their_mean_size": 10.2}, "LDA against r²SCAN+rVV10": {"on_each_member's_sign": {"agree": 2, "disagree": 0}, "on_each_pair's_order": {"agree": 1, "disagree": 0}, "mean_difference": -0.29, "mean_absolute_difference_as_percent_of_the_mean_size": 13.2, "mean_absolute_difference_in_changes_between_members_as_percent_of_their_mean_size": 10.2}, "RPBE against r²SCAN+rVV10": {"on_each_member's_sign": {"agree": 2, "disagree": 0}, "on_each_pair's_order": {"agree": 1, "disagree": 0}, "mean_difference": -0.13, "mean_absolute_difference_as_percent_of_the_mean_size": 5.9, "mean_absolute_difference_in_changes_between_members_as_percent_of_their_mean_size": 6.8}, "TASK against r²SCAN+rVV10": {"on_each_member's_sign": {"agree": 2, "disagree": 0}, "on_each_pair's_order": {"agree": 1, "disagree": 0}, "mean_difference": 0.42, "mean_absolute_difference_as_percent_of_the_mean_size": 19.1, "mean_absolute_difference_in_changes_between_members_as_percent_of_their_mean_size": 13.6}}}, {"quantity": "the upward polarisation in the film's middle, as a share of the bulk's at the same strain, after relaxing from the upward state", "methods_and_checks": ["Each is a shorted, periodic stack at 0 K, relaxed in r²SCAN+rVV10 in VASP from one domain, with interfaces that the learned potential PET-MAD proposed. The other methods are single points on that structure. The electrodes are strained onto the film, by amounts and in cells that can differ between members. An alloy is one ordered arrangement. A stack with an electrode of pure Fe, Co or Ni has collinear spin, and any other has no spin, even if it's magnetic. The barriers' changes on switching also miss our mark. Eight are a mean of 0.7 eV (130%) from measured ones, which is worse than guessing no change. SrRuO₃'s screening length on BaTiO₃ is 2.1 and 3.4 times two measured ones. An electrode twice as thick moved two stacks' changes by 0.05 eV (14 and 10%). Faces of nearly the same energy can have very different barriers, and the search can miss a lower one. Between HfO₂, Hf₀.₅Zr₀.₅O₂ and ZrO₂ on one electrode, beyond the usual shift between those films, 30% of the barriers differed by over 0.25 eV (14% of their mean), and the worst by 2.5 eV, which can reverse the change on switching. So such a difference may come from the face that was found, and not from the film or electrode."], "members": [{"member": "(001), 8 cation planes thick", "note": "Its cell has 79 Å², with an electrode strained by up to 4%.", "r²SCAN+rVV10": 0.99}, {"member": "(111), 6 cation planes thick", "note": "Its cell has 45 Å², with an electrode strained by up to 7%. It has doubts on a distorted electrode.", "r²SCAN+rVV10": 0.82}]}, {"quantity": "the top electrode's electron barrier with the polarisation pointing away from it, less that with it pointing towards it, in eV", "methods_and_checks": ["Each is a shorted, periodic stack at 0 K, relaxed in r²SCAN+rVV10 in VASP from one domain, with interfaces that the learned potential PET-MAD proposed. The other methods are single points on that structure. The electrodes are strained onto the film, by amounts and in cells that can differ between members. An alloy is one ordered arrangement. A stack with an electrode of pure Fe, Co or Ni has collinear spin, and any other has no spin, even if it's magnetic. A barrier is the distance from the Fermi level to the film's band edge, extrapolated to its outermost cations along the straight line of the electrostatic potential at its middle's atoms, whose slope is the field. In a polar (001) fluorite that line is fitted with a tail from each face, which falls to 31% a plane, so its field is the one that the middle would have without the faces' distortions. A cubic electrode on a perovskite starts from one registry in both polarities, and otherwise each polarity has its own lowest interfaces. A change in their bonding can outweigh the imperfect screening, and reverse the sign. The barriers' changes on switching also miss our mark. Eight are a mean of 0.7 eV (130%) from measured ones, which is worse than guessing no change. SrRuO₃'s screening length on BaTiO₃ is 2.1 and 3.4 times two measured ones. An electrode twice as thick moved two stacks' changes by 0.05 eV (14 and 10%). Faces of nearly the same energy can have very different barriers, and the search can miss a lower one. Between HfO₂, Hf₀.₅Zr₀.₅O₂ and ZrO₂ on one electrode, beyond the usual shift between those films, 30% of the barriers differed by over 0.25 eV (14% of their mean), and the worst by 2.5 eV, which can reverse the change on switching. So such a difference may come from the face that was found, and not from the film or electrode."], "members": [{"member": "(001), 8 cation planes thick", "note": "Its cell has 79 Å², with an electrode strained by up to 4%.", "r²SCAN+rVV10": 0.03, "PBEsol": 0.06, "LDA": 0.07, "RPBE": 0.04, "TASK": 0.05}, {"member": "(111), 6 cation planes thick", "note": "Its cell has 45 Å², with an electrode strained by up to 7%. It has doubts on a distorted electrode.", "r²SCAN+rVV10": 0.58, "PBEsol": 0.58, "LDA": 0.59, "RPBE": 0.57, "TASK": 0.64}], "agreement": {"margin": 0.05, "all methods": {"on_each_member's_sign": {"agree": 1, "disagree": 0, "too_close_to_tell": 1}, "on_each_pair's_order": {"agree": 1, "disagree": 0}}, "PBEsol against r²SCAN+rVV10": {"on_each_member's_sign": {"agree": 1, "disagree": 0, "too_close_to_tell": 1}, "on_each_pair's_order": {"agree": 1, "disagree": 0}, "mean_difference": 0.015, "mean_absolute_difference_as_percent_of_the_mean_size": 4.9, "mean_absolute_difference_in_changes_between_members_as_percent_of_their_mean_size": 5.5}, "LDA against r²SCAN+rVV10": {"on_each_member's_sign": {"agree": 1, "disagree": 0, "too_close_to_tell": 1}, "on_each_pair's_order": {"agree": 1, "disagree": 0}, "mean_difference": 0.025, "mean_absolute_difference_as_percent_of_the_mean_size": 8.2, "mean_absolute_difference_in_changes_between_members_as_percent_of_their_mean_size": 5.5}, "RPBE against r²SCAN+rVV10": {"on_each_member's_sign": {"agree": 1, "disagree": 0, "too_close_to_tell": 1}, "on_each_pair's_order": {"agree": 1, "disagree": 0}, "mean_difference": 0.0, "mean_absolute_difference_as_percent_of_the_mean_size": 3.3, "mean_absolute_difference_in_changes_between_members_as_percent_of_their_mean_size": 3.6}, "TASK against r²SCAN+rVV10": {"on_each_member's_sign": {"agree": 1, "disagree": 0, "too_close_to_tell": 1}, "on_each_pair's_order": {"agree": 1, "disagree": 0}, "mean_difference": 0.04, "mean_absolute_difference_as_percent_of_the_mean_size": 13.1, "mean_absolute_difference_in_changes_between_members_as_percent_of_their_mean_size": 7.3}}}, {"quantity": "the top electrode's effective screening length, in Å", "methods_and_checks": ["Each is a shorted, periodic stack at 0 K, relaxed in r²SCAN+rVV10 in VASP from one domain, with interfaces that the learned potential PET-MAD proposed. The other methods are single points on that structure. The electrodes are strained onto the film, by amounts and in cells that can differ between members. An alloy is one ordered arrangement. A stack with an electrode of pure Fe, Co or Ni has collinear spin, and any other has no spin, even if it's magnetic. A barrier is the distance from the Fermi level to the film's band edge, extrapolated to its outermost cations along the straight line of the electrostatic potential at its middle's atoms, whose slope is the field. In a polar (001) fluorite that line is fitted with a tail from each face, which falls to 31% a plane, so its field is the one that the middle would have without the faces' distortions. The effective screening length is ε₀ times the barrier's change on switching, over the displacement field's. A cubic electrode on a perovskite starts from one registry in both polarities, and otherwise each polarity has its own lowest interfaces. A change in their bonding can outweigh the imperfect screening, and reverse the sign. The barriers' changes on switching also miss our mark. Eight are a mean of 0.7 eV (130%) from measured ones, which is worse than guessing no change. SrRuO₃'s screening length on BaTiO₃ is 2.1 and 3.4 times two measured ones. An electrode twice as thick moved two stacks' changes by 0.05 eV (14 and 10%). Faces of nearly the same energy can have very different barriers, and the search can miss a lower one. Between HfO₂, Hf₀.₅Zr₀.₅O₂ and ZrO₂ on one electrode, beyond the usual shift between those films, 30% of the barriers differed by over 0.25 eV (14% of their mean), and the worst by 2.5 eV, which can reverse the change on switching. So such a difference may come from the face that was found, and not from the film or electrode."], "members": [{"member": "(001), 8 cation planes thick", "note": "Its cell has 79 Å², with an electrode strained by up to 4%.", "r²SCAN+rVV10": 0.002}, {"member": "(111), 6 cation planes thick", "note": "Its cell has 45 Å², with an electrode strained by up to 7%. It has doubts on a distorted electrode.", "r²SCAN+rVV10": 0.105}]}, {"quantity": "the field along the polarisation, in MV/cm", "methods_and_checks": ["Each is a shorted, periodic stack at 0 K, relaxed in r²SCAN+rVV10 in VASP from one domain, with interfaces that the learned potential PET-MAD proposed. The other methods are single points on that structure. The electrodes are strained onto the film, by amounts and in cells that can differ between members. An alloy is one ordered arrangement. A stack with an electrode of pure Fe, Co or Ni has collinear spin, and any other has no spin, even if it's magnetic. A barrier is the distance from the Fermi level to the film's band edge, extrapolated to its outermost cations along the straight line of the electrostatic potential at its middle's atoms, whose slope is the field. In a polar (001) fluorite that line is fitted with a tail from each face, which falls to 31% a plane, so its field is the one that the middle would have without the faces' distortions. A cubic electrode on a perovskite starts from one registry in both polarities, and otherwise each polarity has its own lowest interfaces. A change in their bonding can outweigh the imperfect screening, and reverse the sign. The barriers' changes on switching also miss our mark. Eight are a mean of 0.7 eV (130%) from measured ones, which is worse than guessing no change. SrRuO₃'s screening length on BaTiO₃ is 2.1 and 3.4 times two measured ones. An electrode twice as thick moved two stacks' changes by 0.05 eV (14 and 10%). Faces of nearly the same energy can have very different barriers, and the search can miss a lower one. Between HfO₂, Hf₀.₅Zr₀.₅O₂ and ZrO₂ on one electrode, beyond the usual shift between those films, 30% of the barriers differed by over 0.25 eV (14% of their mean), and the worst by 2.5 eV, which can reverse the change on switching. So such a difference may come from the face that was found, and not from the film or electrode."], "members": [{"member": "(001), 8 cation planes thick", "note": "Its cell has 79 Å², with an electrode strained by up to 4%.", "r²SCAN+rVV10": -0.15, "PBEsol": -0.36, "LDA": -0.41, "RPBE": -0.24, "TASK": -0.28}, {"member": "(111), 6 cation planes thick", "note": "Its cell has 45 Å², with an electrode strained by up to 7%. It has doubts on a distorted electrode.", "r²SCAN+rVV10": -3.95, "PBEsol": -3.98, "LDA": -4.0, "RPBE": -3.91, "TASK": -4.33}], "agreement": {"margin": 0.3, "all methods": {"on_each_member's_sign": {"agree": 1, "disagree": 0, "too_close_to_tell": 1}, "on_each_pair's_order": {"agree": 1, "disagree": 0}}, "PBEsol against r²SCAN+rVV10": {"on_each_member's_sign": {"agree": 1, "disagree": 0, "too_close_to_tell": 1}, "on_each_pair's_order": {"agree": 1, "disagree": 0}, "mean_difference": -0.12, "mean_absolute_difference_as_percent_of_the_mean_size": 5.9, "mean_absolute_difference_in_changes_between_members_as_percent_of_their_mean_size": 4.7}, "LDA against r²SCAN+rVV10": {"on_each_member's_sign": {"agree": 1, "disagree": 0, "too_close_to_tell": 1}, "on_each_pair's_order": {"agree": 1, "disagree": 0}, "mean_difference": -0.155, "mean_absolute_difference_as_percent_of_the_mean_size": 7.6, "mean_absolute_difference_in_changes_between_members_as_percent_of_their_mean_size": 5.5}, "RPBE against r²SCAN+rVV10": {"on_each_member's_sign": {"agree": 1, "disagree": 0, "too_close_to_tell": 1}, "on_each_pair's_order": {"agree": 1, "disagree": 0}, "mean_difference": -0.025, "mean_absolute_difference_as_percent_of_the_mean_size": 3.2, "mean_absolute_difference_in_changes_between_members_as_percent_of_their_mean_size": 3.4}, "TASK against r²SCAN+rVV10": {"on_each_member's_sign": {"agree": 1, "disagree": 0, "too_close_to_tell": 1}, "on_each_pair's_order": {"agree": 1, "disagree": 0}, "mean_difference": -0.255, "mean_absolute_difference_as_percent_of_the_mean_size": 12.4, "mean_absolute_difference_in_changes_between_members_as_percent_of_their_mean_size": 6.6}}}]}